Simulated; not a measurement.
{"formula": "Mg48Si34O85(OH)62", "space_group": "Pm", "property": "a calculation that gave no result", "of": "relaxed structure and ground state", "method": {"name": "rev-vdW-DF2", "program": "VASP 6.6.1", "in_general": "The crystal is relaxed with density functional theory in VASP, a plane-wave PAW code, using rev-vdW-DF2, a nonlocal van der Waals functional, with spin. DFT starts from a learned potential's guess (PET-MAD or PET-OMat) where that lies near the starting structure, and from the starting structure too where the guess goes far. A few collinear magnetic orders are tried wherever a moment survives, and the relaxation keeps the starting symmetry unless such an order lowers it. All this is at 0 K, for perfectly ordered crystals, without zero-point energy, spin–orbit coupling or a Hubbard U. VASP gives the energies, forces and stresses, and our own optimiser moves the atoms and the cell, with the stress corrected for the finite cutoff."}, "notes": ["Its times may leave out other runs that it had begun."], "structure": {"relaxed_in": null, "starting_structure": "a measured one from the Crystallography Open Database", "before_relaxation": {"space_group": "Pm", "cell": {"a": 7.263, "b": 9.251, "c": 43.505, "beta": 91.32}, "sites": [["Mg", "1a", 0, 0, 0], ["Mg", "1a", 0.0065, 0, 0.2498], ["Mg", "1a", 0.0219, 0, 0.1245], ["Mg", "1a", 0.8448, 0, 0.6256], ["Mg", "1a", 0.8573, 0, 0.5014], ["Mg", "1a", 0.8692, 0, 0.7502], ["Mg", "1a", 0.9219, 0, 0.3759], ["Mg", "1a", 0.9344, 0, 0.8756], ["Mg", "1b", 0.0139, 0.5, 0.0623], ["Mg", "1b", 0.0186, 0.5, 0.1872], ["Mg", "1b", 0.8453, 0.5, 0.5637], ["Mg", "1b", 0.8519, 0.5, 0.6878], ["Mg", "1b", 0.8815, 0.5, 0.4389], ["Mg", "1b", 0.8974, 0.5, 0.813], ["Mg", "1b", 0.9692, 0.5, 0.3127], ["Mg", "1b", 0.9721, 0.5, 0.9379], ["Mg", "2c", 0.0014, 0.3338, 0.2498], ["Mg", "2c", 0.0011, 0.3336, 0.9999], ["Mg", "2c", 0.014, 0.1661, 0.0622], ["Mg", "2c", 0.0161, 0.1661, 0.1872], ["Mg", "2c", 0.0194, 0.3332, 0.1244], ["Mg", "2c", 0.8447, 0.3335, 0.6253], ["Mg", "2c", 0.8459, 0.1667, 0.5635], ["Mg", "2c", 0.8517, 0.1667, 0.6877], ["Mg", "2c", 0.8559, 0.3336, 0.5012], ["Mg", "2c", 0.8681, 0.3334, 0.75], ["Mg", "2c", 0.8794, 0.1657, 0.4388], ["Mg", "2c", 0.8963, 0.166, 0.8128], ["Mg", "2c", 0.921, 0.3336, 0.376], ["Mg", "2c", 0.9345, 0.3334, 0.8757], ["Mg", "2c", 0.9686, 0.1669, 0.3129], ["Mg", "2c", 0.9715, 0.1661, 0.9382], ["H", "1a", 0.1405, 0, 0.5445], ["H", "1a", 0.1405, 0, 0.6676], ["H", "1a", 0.1755, 0, 0.4204], ["H", "1a", 0.1815, 0, 0.7905], ["H", "1a", 0.2265, 0, 0.9153], ["H", "1a", 0.2555, 0, 0.2949], ["H", "1a", 0.2765, 0, 0.0413], ["H", "1a", 0.2845, 0, 0.1673], ["H", "1a", 0.5725, 0, 0.5842], ["H", "1a", 0.5845, 0, 0.7096], ["H", "1a", 0.5985, 0, 0.4579], ["H", "1a", 0.6355, 0, 0.8355], ["H", "1a", 0.6605, 0, 0.3304], ["H", "1a", 0.6875, 0, 0.9601], ["H", "1a", 0.7175, 0, 0.206], ["H", "1a", 0.7265, 0, 0.0832], ["H", "1b", 0.1325, 0.5, 0.6066], ["H", "1b", 0.1525, 0.5, 0.4822], ["H", "1b", 0.1535, 0.5, 0.729], ["H", "1b", 0.2105, 0.5, 0.8528], ["H", "1b", 0.2135, 0.5, 0.3575], ["H", "1b", 0.2605, 0.5, 0.9781], ["H", "1b", 0.2765, 0.5, 0.2302], ["H", "1b", 0.2845, 0.5, 0.1045], ["H", "1b", 0.5745, 0.5, 0.6464], ["H", "1b", 0.5785, 0.5, 0.521], ["H", "1b", 0.6095, 0.5, 0.7728], ["H", "1b", 0.6285, 0.5, 0.3937], ["H", "1b", 0.6535, 0.5, 0.8976], ["H", "1b", 0.6925, 0.5, 0.2674], ["H", "1b", 0.7105, 0.5, 0.0217], ["H", "1b", 0.7255, 0.5, 0.145], ["H", "2c", 0.2295, 0.3324, 0.9156], ["H", "2c", 0.2495, 0.3331, 0.295], ["H", "2c", 0.2625, 0.1679, 0.9787], ["H", "2c", 0.2785, 0.333, 0.0418], ["H", "2c", 0.2795, 0.1669, 0.2303], ["H", "2c", 0.2815, 0.333, 0.1671], ["H", "2c", 0.2845, 0.1688, 0.1042], ["H", "2c", 0.5745, 0.1671, 0.5208], ["H", "2c", 0.5755, 0.3332, 0.5842], ["H", "2c", 0.5765, 0.1661, 0.6468], ["H", "2c", 0.5835, 0.3339, 0.7097], ["H", "2c", 0.5995, 0.332, 0.4584], ["H", "2c", 0.6035, 0.1664, 0.7729], ["H", "2c", 0.6245, 0.167, 0.3941], ["H", "2c", 0.6355, 0.3321, 0.8356], ["Si", "2c", 0.2237, 0.1664, 0.6068], ["Si", "2c", 0.2259, 0.3341, 0.5465], ["Si", "2c", 0.2276, 0.334, 0.6672], ["Si", "2c", 0.2363, 0.1654, 0.487], ["Si", "2c", 0.2411, 0.1661, 0.7277], ["Si", "2c", 0.2642, 0.3342, 0.4275], ["Si", "2c", 0.2656, 0.3336, 0.7876], ["Si", "2c", 0.3015, 0.1654, 0.8468], ["Si", "2c", 0.3011, 0.1663, 0.3674], ["Si", "2c", 0.5653, 0.1646, 0.9033], ["Si", "2c", 0.5739, 0.3353, 0.3224], ["Si", "2c", 0.605, 0.3339, 0.9627], ["Si", "2c", 0.6117, 0.1656, 0.2631], ["Si", "2c", 0.624, 0.1663, 0.0222], ["Si", "2c", 0.6313, 0.3332, 0.2032], ["Si", "2c", 0.6352, 0.3326, 0.0825], ["Si", "2c", 0.6374, 0.1655, 0.1428], ["O", "1a", 0.0028, 0, 0.5445], ["O", "1a", 0.0045, 0, 0.6676], ["O", "1a", 0.0376, 0, 0.4204], ["O", "1a", 0.0417, 0, 0.7905], ["O", "1a", 0.0889, 0, 0.9153], ["O", "1a", 0.116, 0, 0.2949], ["O", "1a", 0.1405, 0, 0.0413], ["O", "1a", 0.1491, 0, 0.1673], ["O", "1a", 0.3033, 0, 0.6045], ["O", "1a", 0.3166, 0, 0.4851], ["O", "1a", 0.3227, 0, 0.7249], ["O", "1a", 0.3697, 0, 0.8394], ["O", "1a", 0.3748, 0, 0.3688], ["O", "1a", 0.4905, 0, 0.9124], ["O", "1a", 0.5205, 0, 0.2613], ["O", "1a", 0.5505, 0, 0.1436], ["O", "1a", 0.5535, 0, 0.0225], ["O", "1a", 0.7071, 0, 0.5842], ["O", "1a", 0.7215, 0, 0.7096], ["O", "1a", 0.7366, 0, 0.4579], ["O", "1a", 0.7726, 0, 0.8355], ["O", "1a", 0.7987, 0, 0.3304], ["O", "1a", 0.8263, 0, 0.9601], ["O", "1a", 0.856, 0, 0.206], ["O", "1a", 0.8641, 0, 0.0832], ["O", "1b", 0.0136, 0.5, 0.4822], ["O", "1b", 0.0164, 0.5, 0.729], ["O", "1b", 0.0731, 0.5, 0.8528], ["O", "1b", 0.0749, 0.5, 0.3575], ["O", "1b", 0.1242, 0.5, 0.9781], ["O", "1b", 0.1383, 0.5, 0.2302], ["O", "1b", 0.1491, 0.5, 0.1045], ["O", "1b", 0.3058, 0.5, 0.5451], ["O", "1b", 0.3102, 0.5, 0.6655], ["O", "1b", 0.3417, 0.5, 0.7827], ["O", "1b", 0.3438, 0.5, 0.4268], ["O", "1b", 0.4635, 0.5, 0.3174], ["O", "1b", 0.5265, 0.5, 0.9648], ["O", "1b", 0.5485, 0.5, 0.2056], ["O", "1b", 0.5545, 0.5, 0.0827], ["O", "1b", 0.711, 0.5, 0.6464], ["O", "1b", 0.716, 0.5, 0.521], ["O", "1b", 0.7479, 0.5, 0.7728], ["O", "1b", 0.7666, 0.5, 0.3937], ["O", "1b", 0.7926, 0.5, 0.8976], ["O", "1b", 0.8311, 0.5, 0.2674], ["O", "1b", 0.8494, 0.5, 0.0217], ["O", "1b", 0.863, 0.5, 0.145], ["O", "1b", 0.9961, 0.5, 0.6066], ["O", "2c", 0.003, 0.166, 0.6064], ["O", "2c", 0.0105, 0.3344, 0.5449], ["O", "2c", 0.014, 0.3332, 0.6681], ["O", "2c", 0.0183, 0.1665, 0.4834], ["O", "2c", 0.0206, 0.1664, 0.7293], ["O", "2c", 0.0428, 0.3328, 0.4215], ["O", "2c", 0.0468, 0.3329, 0.791], ["O", "2c", 0.0773, 0.1677, 0.3579], ["O", "2c", 0.0812, 0.168, 0.8536], ["O", "2c", 0.0902, 0.3324, 0.9156], ["O", "2c", 0.1121, 0.3331, 0.295], ["O", "2c", 0.1232, 0.1679, 0.9787], ["O", "2c", 0.1378, 0.1669, 0.2303], ["O", "2c", 0.1419, 0.333, 0.0418], ["O", "2c", 0.1466, 0.333, 0.1671], ["O", "2c", 0.1499, 0.1688, 0.1042], ["O", "2c", 0.307, 0.2624, 0.5773], ["O", "2c", 0.3106, 0.2381, 0.638], ["O", "2c", 0.3122, 0.2409, 0.5179], ["O", "2c", 0.3208, 0.2614, 0.6985], ["O", "2c", 0.3246, 0.2598, 0.4596], ["O", "2c", 0.3348, 0.233, 0.7588], ["O", "2c", 0.3638, 0.2664, 0.8179], ["O", "2c", 0.3855, 0.2453, 0.4027], ["O", "2c", 0.4425, 0.2237, 0.8748], ["O", "2c", 0.4725, 0.2343, 0.3458], ["O", "2c", 0.5034, 0.2647, 0.9323], ["O", "2c", 0.5158, 0.262, 0.2889], ["O", "2c", 0.5359, 0.247, 0.9923], ["O", "2c", 0.5441, 0.2375, 0.2306], ["O", "2c", 0.5508, 0.2533, 0.0511], ["O", "2c", 0.5533, 0.2586, 0.1709], ["O", "2c", 0.5568, 0.244, 0.1112], ["O", "2c", 0.7079, 0.3332, 0.5842], ["O", "2c", 0.7115, 0.1661, 0.6468], ["O", "2c", 0.7136, 0.1671, 0.5208], ["O", "2c", 0.7211, 0.3339, 0.7097], ["O", "2c", 0.7383, 0.332, 0.4584], ["O", "2c", 0.7434, 0.1664, 0.7729], ["O", "2c", 0.7616, 0.167, 0.3941], ["O", "2c", 0.7718, 0.3321, 0.8356], ["O", "2c", 0.7912, 0.1664, 0.8978], ["O", "2c", 0.7923, 0.3322, 0.3305], ["O", "2c", 0.825, 0.3338, 0.9604], ["O", "2c", 0.8309, 0.1652, 0.2679], ["O", "2c", 0.8511, 0.167, 0.0217], ["O", "2c", 0.8588, 0.333, 0.206], ["O", "2c", 0.8642, 0.1667, 0.1446], ["O", "2c", 0.8661, 0.3326, 0.0832]]}}, "notes_on_the_results": {"notes": ["It was stopped before it finished."]}, "run_times": {"this_calculation": ["The learned potential PET-MAD, first guess at the structure, which DFT may not use (291 atoms): 5.5 min on 4 vCPUs (AMD EPYC).", "VASP, rev-vdW-DF2 single point, unfinished, 2 runs (291 atoms, 6 k-points, spin-polarised, light settings): 10 h each on 32 vCPUs.", "Together these used 640 vCPU-hours."]}}